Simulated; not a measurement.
{"formula": "Ba3Zn8Ga3", "space_group": "C2/m", "property": "optical response and colour of a metal", "method": {"name": "r²SCAN", "program": "dft", "known_error": "In our tests on 21 metals, its reflectance near 633 nm missed the measured one by 4 percentage points in the median, but by 19 to 28 in copper, TiN and AuAl₂, and in an earlier test by 38 in VN."}, "notes": ["The spectrum is that of independent particles, without local fields or spin–orbit coupling. The free electrons' damping isn't calculated, but taken as 0.1 eV. The transitions between bands are smeared by 0.1 eV, and their lifetimes, which would smooth peaks and dips, are left out.", "A reflectance is a flat surface's at normal incidence, and the colour is that of its mirror reflection in daylight. They and ε are means over polarisations. The film is free-standing and has that mean ε, and the sunlight is AM1.5G. The sphere is far smaller than the wavelength, and a value for a range is a mean over photon energy. The dip is the lowest clear local minimum from 390 to 750 nm, and its place is only rough.", "The lowest plasmon is taken as the first energy at which ε₁ rises through zero with an ε₂ under 2, or under 5 if that zero is sharp. The strongest peak of energy loss can lie far higher. Over 8 eV ε₁ often grazes zero, so the plasmon can be many eV wide, and another zero could have counted. Its energy hasn't been tested against measurement."], "structure": {"cell": {"a": 16.811, "b": 4.352, "c": 11.479, "beta": 131.29}, "sites": [["Ba", "2a", 0, 0, 0], ["Ba", "4i", 0.2933, 0, 0.2932], ["Zn", "4i", 0.1048, 0, 0.3996], ["Zn", "4i", 0.1122, 0, 0.8213], ["Zn", "4i", 0.3098, 0, 0.6021], ["Zn", "4i", 0.4989, 0, 0.2828], ["Ga", "2c", 0, 0, 0.5], ["Ga", "4i", 0.3193, 0, 1.0014]], "relaxed_in": "r²SCAN", "starting_structure": "a calculated one from the Alexandria database"}, "values": {"unscreened_plasma_energy_of_free_electrons_eV": 3.31, "least_unscreened_plasma_energy_over_polarisations_eV": 2.4, "polarisation_of_plasmon_and_onset": "in the direction in which the crystal conducts best", "lowest_plasmon_eV": 10.52, "interband_onset_eV": null, "reflectance_percent": {"450 nm": 60, "550 nm": 58, "633 nm": 56, "650 nm": 57}, "permittivity_at_633_nm": {"ε1": -1.3, "ε2": 23}, "dip_in_reflectance": {"wavelength_nm": 630, "reflectance_percent": 56}, "interband_ε2": {"0.5 eV": 63, "0.75 eV": 43, "1 eV": 35, "1.25 eV": 28, "1.5 eV": 26, "2 eV": 23, "3 eV": 13, "5 eV": 4.5}, "plasmonic_quality_−ε1/ε2_at_633_nm": 0.06, "colour_CIELAB": {"L*": 81, "a*": -1, "b*": -2, "C*": 2}, "sunlight_absorbed_by_an_opaque_piece_percent": 39, "daylight_through_a_10_nm_film_percent": 19, "width_of_hyperbolic_range_eV": 0.0, "absorption_of_a_small_sphere_in_water_um2_per_um3": {"400 to 700 nm": 15, "700 to 1350 nm": 5.1}, "mean_interband_ε2_from_800_to_2500_nm": 37}, "ground_state": {"method": "r²SCAN", "program": "dft", "energy_above_hull_meV_per_atom": 91, "magnetic_order": "none"}, "notes_on_the_results": {"notes": ["The free electrons' plasma energy is 3.31 eV (4.1 along b, 3.3 nearly perpendicular to the bc plane and 2.4 at 6° from c). The plasmon is given for light polarised in the direction in which the crystal conducts best. That polarisation's ε₁ first rises through zero at 1.08 eV, but with an ε₂ of 25 that is too damped to count as a plasmon. The lowest zero that is sharp, or has little loss, is the plasmon at 10.52 eV.", "For light polarised in the direction in which the crystal conducts best, the ε₂ of the transitions between bands is already over 1 at 0.3 eV, the lowest energy that is looked at, so no onset is given. A clear window, in which it stays under 1 just above the plasmon, is looked for only where the plasmon lies under 5 eV.", "At 633 nm, by axis, ε is −3.7 + 20i along a, −2.8 + 27i along b and 2.5 + 20i perpendicular to the ab plane. Depending on the polarisation, the reflectance runs from 51 to 60%, a contrast of 9 points.", "The absorption of a small sphere of it in water has no strong, clear peak between 0.5 and 5 eV, but rises to 117 μm² per μm³ by 5 eV. The sphere's plasmon needs ε₁ near −3.5 and a small ε₂.", "From 1.08 eV to 2.13 eV, ε₁ is negative for one polarisation and positive for another, and that is the widest of several such stretches. But to count as hyperbolic it has to be larger in size than ε₂ in both, and no such range is 0.05 eV wide. Within that stretch it comes nearest at 1.29 eV, where ε is −7.5 + 30i along c and 6.5 + 25i along b."]}, "run_times": {"this_property": ["r²SCAN single point with independent-particle optics (14 atoms, 192 k-points, 189 bands, k·p interpolation between the k-points): 79 s on 16 vCPUs (AMD EPYC)."]}}